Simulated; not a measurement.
{"formula": "La4Bi2PS", "space_group": "Imma", "property": "electric field gradients and quadrupole couplings", "method": {"name": "r²SCAN+rVV10", "program": "dft", "known_error": "In our tests on 74 crystals, 83 quadrupole couplings of various elements lay typically 10% from the measured ones, and within 25% four times in five, though small ones can be far off."}, "notes": ["The gradients are for atoms at rest. Vzz is the tensor's principal value of largest size. A coupling is the size of eQVzz/h, for the isotope's tabulated quadrupole moment Q (Stone, IAEA, INDC(NDS)-0833, 2021, and for Bi arXiv:2503.19488). A site's number counts its element's sites in the structure's order. The gradients are calculated with harder PAW data than usual, which can change the gradients at elements other than Bi by about a tenth.", "Spin–orbit coupling is left out, which can move the gradients at and beside Bi. In our tests it moved some heavy elements' by next to nothing, and Bi's in Bi₂Se₃ by over half."], "caution": "Some of these results are doubtful; see the notes after them.", "structure": {"cell": {"a": 8.857, "b": 8.943, "c": 12.568}, "sites": [["La", "8h", 0, 0.0185, 0.7428], ["La", "8i", 0.2355, 0.25, 0.5095], ["Bi", "4a", 0, 0, 0], ["Bi", "4c", 0.25, 0.25, 0.25], ["P", "4d", 0.25, 0.25, 0.75], ["S", "4b", 0, 0, 0.5]], "relaxed_in": "r²SCAN+rVV10", "starting_structure": "a calculated one from the Alexandria database"}, "values": {"sites": {"La1": {"Vzz_1e21_V_per_m2": 4.19, "asymmetry": 0.03, "isotope": "139La", "quadrupole_coupling_size_MHz": 20.9, "highest_NQR_line_MHz": 4.47}, "La2": {"Vzz_1e21_V_per_m2": -4.68, "asymmetry": 0.25, "isotope": "139La", "quadrupole_coupling_size_MHz": 23.3, "highest_NQR_line_MHz": 4.97}, "Bi1": {"Vzz_1e21_V_per_m2": -3.7, "asymmetry": 0.2, "Vzz_axis": "at 22° to its shortest bond (to La)", "isotope": "209Bi", "quadrupole_coupling_size_MHz": 37.8, "highest_NQR_line_MHz": 6.27}, "Bi2": {"Vzz_1e21_V_per_m2": 2.14, "asymmetry": 0.85, "Vzz_axis": "at 29° to its shortest bond (to La)", "isotope": "209Bi", "quadrupole_coupling_size_MHz": 21.8, "highest_NQR_line_MHz": 3.41}, "P": {"Vzz_1e21_V_per_m2": 0.69, "asymmetry": 0.2}, "S": {"Vzz_1e21_V_per_m2": 1.14, "asymmetry": 0.14, "isotope": "33S", "quadrupole_coupling_size_MHz": 1.9, "highest_NQR_line_MHz": 0.955}}}, "ground_state": {"method": "r²SCAN+rVV10", "program": "dft", "energy_above_hull_meV_per_atom": 63, "magnetic_order": "none"}, "notes_on_the_results": {"notes": ["At Bi2, a coarser mesh of k-points changes the gradient by 19%.", "By Löwdin's projections, Bi1's p orbital along the axis of Vzz holds 1.27 electrons, and the two across it 1.27 each on average; Bi2's p orbital along the axis of Vzz holds 1.28 electrons, and the two across it 1.27 each on average. These counts move charge from anions to cations, so they compare only between sites with like neighbours, and to about 0.03 electron. In our tests an imbalance of under 0.2 electron followed the gradient poorly.", "At La1, La2, P and S, a coarser mesh of k-points may change the gradient by up to a quarter, or by 0.04 × 10²¹ V/m² where it is small.", "Where the asymmetry is near 1, Vzz's sign and axis say little."]}, "run_times": {"this_property": ["r²SCAN+rVV10 single point with electric field gradients, 2 runs (16 atoms, 800 eV cutoff): 30 s (192 k-points) and 1.8 min (7×7×7 k-mesh) on 16 vCPUs.", "r²SCAN+rVV10 single point (16 atoms, 192 k-points): 35 s on 16 vCPUs (Intel Xeon).", "Together these used 46 vCPU-minutes."]}}